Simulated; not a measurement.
{"formula": "Sr6CdZr(BO3)6", "space_group": "R-3", "property": "effective masses", "method": {"name": "r²SCAN without spin–orbit coupling or phonons, as the bare bands' conductivity masses, averaged over each edge's carriers at 300 K", "program": "The DFT code and BoltzTraP2 26.3.1", "known_error": "We have no test on bands as narrow as its holes', whose masses depend strongly on the functional, and whose real carriers often hop as small polarons, while in our tests the electrons' masses of 12 semiconductors were 8% off HSE06's."}, "notes": ["A carrier's mass is the harmonic mean over directions.", "The distance to the next band is the least at one k-point, among the states within 0.1 eV of the edge.", "A density-of-states mass gives the effective density of states at 300 K, and can lie under the conductivity mass where a band isn't parabolic.", "Coordinates of k are in the reciprocal axes of the conventional cell.", "The remaining notes are on the crystal's structure and ground state.", "The gap in r²SCAN is typically 20 to 30% too narrow, by our tests."], "structure": {"cell": {"a": 12.232, "c": 9.343}, "sites": [["Sr", "18f", 0.0346, 0.4669, 0.3131], ["Cd", "3a", 0, 0, 0], ["Zr", "3b", 0, 0, 0.5], ["B", "18f", 0.0602, 0.1954, 0.2358], ["O", "18f", 0.0087, 0.265, 0.188], ["O", "18f", 0.0315, 0.8667, 0.1527], ["O", "18f", 0.0456, 0.1605, 0.381]], "relaxed_in": "r²SCAN", "starting_structure": "a calculated one from the Materials Cloud three-dimensional crystals database, as copied in the data set Massive Atomic Diversity"}, "values": {"electron_mass_mₑ": 1.5, "electron_masses_by_direction_mₑ": {"in the ab plane": 1.3, "along c": 1.9}, "electron_density_of_states_mass_mₑ": 1.2, "effective_density_of_conduction_states_at_300_K_per_cm3": 3.4e+19, "conduction_bottom_at": "Γ", "distance_to_the_next_conduction_band_eV": 0.11, "hole_mass_mₑ": 6.8, "hole_masses_by_direction_mₑ": {"in the ab plane": 7.2, "along c": 6.1}, "hole_density_of_states_mass_mₑ": 9.5, "effective_density_of_valence_states_at_300_K_per_cm3": 7.3e+20, "valence_top_at": "zone-boundary point k = (0, 1, 0.5)", "distance_to_the_next_valence_band_eV": 0.0}, "ground_state": {"method": "r²SCAN", "program": "dft", "energy_above_hull_meV_per_atom": 0, "magnetic_order": "none"}, "notes_on_the_results": {"notes": ["Two bands meet at the valence top."]}, "run_times": {"this_property": ["r²SCAN single point with band energies, 5 runs (32 atoms, 3×3×3 k-mesh): from 10 s (bands at 30 k-points) to 36 s (bands at 320 k-points) on 16 vCPUs (AMD EPYC), summing to 1.9 min.", "BoltzTraP2, band interpolation and Boltzmann transport (32 atoms, 9 bands, 274 irreducible k-points): 6 s on 4 vCPUs (AMD EPYC).", "Together these used 32 vCPU-minutes."]}}